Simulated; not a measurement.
{"formula": "Mg2Ni3O8", "space_group": "P6_3mc", "property": "Bader charges", "method": {"name": "r²SCAN+U (U = 2.4 eV on Ni), with Bader's analysis of the density", "program": "our DFT code", "known_error": "In our tests on over 100 crystals, our DFT code's and VASP's mean charges of an element differed by 0.01 e in the median, and by about 0.3 e at most, in perchlorates, where our DFT code's match a calculation with all the electrons."}, "notes": ["Sites are numbered by element in the order of the structure's list, and are given only where an element's atoms differ by 0.05 e or more.", "A Bader charge is not an oxidation state: in a salt it's usually smaller, and in an alloy it also counts how the atoms share the space.", "Our own script averages the atoms' charges, and gives any maximum of the density on a bond between two like atoms of a non-metal or metalloid to those atoms.", "The remaining notes are on the crystal's structure and ground state.", "In a compound of low-spin Fe, Co or Ni without moments, the gap in r²SCAN+U can be too wide as well as too narrow."], "caution": "The crystal's structure or ground state is in some doubt; see the notes after the results.", "values": {"mean_charges_e": {"Mg": 1.76, "Ni": 1.56, "O": -1.03}, "charges_of_unlike_sites_e": {"O1": -0.75, "O2": -1.02, "O3": -0.98, "O4": -1.16}, "mean_basin_volumes_Å3": {"Mg": 4.8, "Ni": 6.7, "O": 12.1}}, "structure": {"cell": {"a": 5.655, "c": 9.126}, "sites": [["Mg", "2b", "1/3", "2/3", 0], ["Mg", "2b", "1/3", "2/3", 0.3952], ["Ni", "6c", 0.1648, 0.8352, 0.6749], ["O", "2a", 0, 0, 0.0726], ["O", "2b", "1/3", "2/3", 0.78], ["O", "6c", 0.156, 0.844, 0.2798], ["O", "6c", 0.4814, 0.5186, 0.5591]], "relaxed_in": "r²SCAN+U (U = 2.4 eV on Ni)", "starting_structure": "a calculated one from the Alexandria database"}, "ground_state": {"method": "r²SCAN+U", "program": "our DFT code", "energy_above_hull_meV_per_atom": 115, "magnetic_order": "none"}, "notes_on_the_results": {"notes": ["The remaining notes are on the crystal's structure and ground state.", "Another structure of this formula, one from the Materials Project in space group C2/m, lies 41 meV per atom below the crystal."]}, "run_times": {"this_property": ["Our DFT code, r²SCAN+U single point with Bader charges (26 atoms, 196 k-points): 86 s on 4 vCPUs (Intel Xeon)."]}}